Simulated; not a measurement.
{"formula": "Cs3Tm3PuS8", "space_group": "R-3m", "property": "orbital make-up of the electronic states", "method": {"name": "r²SCAN+rVV10, with Löwdin's projections of the states", "program": "our DFT code", "known_error": "In our tests on 61 crystals, our DFT code and VASP agreed within 0.05 eV on a centre and 1 point on a share nine times in ten, but another choice of orbitals often changes a share by 10 to 60% of itself, and typically moves a centre by 0.1 eV, or by 0.3 for an early metal's d and 0.7 for a metal's p."}, "notes": ["Our DFT code projects the states on free atoms' orbitals, made orthogonal by Löwdin's method, and our own script averages over energy, so counts and shares are approximate.", "A shell's centre is the mean energy of the middle 80% of its filled states, over all its element's atoms, and its marks are the means around their 10% and 90% points. Its count includes its share of the bonds, so a formally empty shell has one too.", "Energies are from the valence-band top, and states are counted down to −12 eV, or −17 for Cs 5p, Tm 5d, Pu 6d and S 3p. A shell may have gaps between its marks, so its centre is a mean and needn't be a level. Weight in a distant band can pull a mark far out, and the centre too.", "In reality the 5f states of Pu are much changed by spin–orbit coupling and by correlation, which are left out, so their figures are only a rough guide.", "The shares of the highest filled and the lowest empty state are means over any states that are degenerate with them. Those within 0.3 eV can differ, since a flatter band nearby can outweigh that state.", "The rest of the states lies in shells that aren't named, such as most elements' outer s, or in no orbital, as between the atoms. Most metals' empty p shells aren't projected on, so their neighbours' counts and shares take in part of that weight.", "The empty d shell of Cs isn't projected on, so the other atoms' shares take in part of that weight.", "The d shells of Tm and Pu are wide enough to take in part of the neighbours' states, so their weight in the filled states can be too high.", "These states are calculated without spin–orbit coupling, which would split Cs 5p.", "The remaining notes are on the crystal's structure and ground state.", "Tm is calculated as trivalent, with its 4f electrons held in the core, so their moment and levels are left out. Its PAW file is pslibrary's, regenerated with an added f projector that was set by agreement with VASP.", "Tm's empty 4f level may really lie below the conduction band, and narrow the gap.", "A partly filled 5f shell has several states in r²SCAN, and a calculation can end in one that is up to 0.1 eV per atom above the lowest, with another gap and another ranking of the magnetic orders.", "r²SCAN puts the filled 5f levels of plutonium too high and the empty ones too low, so the real gap may be much wider than r²SCAN's.", "The ground state's values with spin–orbit coupling are our DFT code's without it, plus the changes that VASP finds in r²SCAN, since our DFT code can't add it with our PAW files that hold 4f electrons in the core.", "r²SCAN+rVV10 can choose the wrong magnetic order, or give one to a crystal that really has none."], "caution": "The crystal's structure or ground state is in some doubt; see the notes after the results.", "structure": {"cell": {"a": 7.932, "c": 24.352}, "sites": [["Cs", "9d", 0.5, 0, 0.5], ["Tm", "9e", 0.5, 0, 0], ["Pu", "3a", 0, 0, 0], ["S", "6c", 0, 0, 0.2739], ["S", "18h", 0.1664, 0.8336, 0.0593]], "relaxed_in": "r²SCAN+rVV10", "starting_structure": "a calculated one from the Alexandria database"}, "values": {"filled_shells": {"Cs 5p": {"electrons_per_atom": 6.0, "centre_eV": -8.16, "lower_mark_eV": -8.8, "upper_mark_eV": -7.8}, "Tm 5d": {"electrons_per_atom": 1.8, "centre_eV": null, "lower_mark_eV": null, "upper_mark_eV": -1.3}, "Pu 6d": {"electrons_per_atom": 2.4, "centre_eV": null, "lower_mark_eV": null, "upper_mark_eV": -1.7}, "Pu 5f": {"electrons_per_atom": 5.0, "centre_eV": -1.19, "lower_mark_eV": -2.1, "upper_mark_eV": -0.3}, "S 3p": {"electrons_per_atom": 4.8, "centre_eV": -1.78, "lower_mark_eV": -3.0, "upper_mark_eV": -0.7}}, "shares_within_0.3_eV_of_the_valence_band_top_percent": {"Pu 5f": 49, "S 3p": 46, "Tm 5d": 2, "the rest": 2}, "shares_within_0.3_eV_of_the_conduction_band_bottom_percent": {"Pu 5f": 82, "S 3p": 12, "Tm 5d": 3, "the rest": 2}, "shares_of_the_highest_filled_state_percent": {"Pu 5f": 50, "S 3p": 48, "the rest": 1}, "shares_of_the_lowest_empty_state_percent": {"Pu 5f": 90, "S 3p": 5, "Tm 5d": 3, "the rest": 2}, "other_spins_edge_below_the_valence_band_top_eV": 0.42, "other_spins_edge_above_the_conduction_band_bottom_eV": 1.15, "top_and_bottom_have_opposite_spins": false}, "ground_state": {"method": "r²SCAN+rVV10", "program": "our DFT code", "energy_above_hull_meV_per_atom": 5, "magnetic_order_without_4f_moments": "ferromagnetic", "kind_of_order_is_decided_in_this_method": false}, "notes_on_the_results": {"notes": ["Part of Tm 5d lies far down, among the s bands, which pull its lower mark down to −11.5 eV, and can pull its centre too, which comes out at −3.30 eV, so neither is given as a value.", "Part of Pu 6d lies far down, among the s bands, which pull its lower mark down to −11.7 eV, and can pull its centre too, which comes out at −4.45 eV, so neither is given as a value.", "The highest energy at which Cs 5p holds most of the states is −7.72 eV, and the next band begins 4.00 eV above that.", "The remaining notes are on the crystal's structure and ground state.", "The ground state's moments on plutonium are the spins alone, without the orbital moments that spin–orbit coupling brings. The real moments on plutonium, and their order, may be quite different, or they may vanish.", "The magnetic order is undecided, since the lowest states are too close to rank with confidence.", "The gap depends on the order: in r²SCAN+rVV10 and on the same k-points, another state, with opposed spins and no net moment, has a gap that is 0.14 eV wider.", "The ground state's band edges weren't searched for again with spin–orbit coupling, so its gap with that may be too wide."]}, "run_times": {"this_property": ["Our DFT code, r²SCAN+rVV10 single point with density of states (30 atoms, 48 k-points, 210-point k-mesh for the density of states, spin-polarised): 3.9 min on 16 vCPUs (AMD EPYC)."]}}